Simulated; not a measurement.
{"formula": "FeSn", "space_group": "P6/mmm", "property": "dilute substitutional solute", "of": {"solute": "Ga"}, "method": {"name": "r²SCAN supercell, relaxed in a fixed cell and corrected for its strain", "program": "dft", "known_error": "In pure non-magnetic metals, plain r²SCAN missed 22 measured heats of solution by 0.13 eV on average and up to 0.5, 32 changes of volume by 0.6 Å³ and up to 3.8, with transition metals' the worst, and 18 bindings with a vacancy by 0.07 eV and up to 0.2, and all three heats at saturation were 0.3 to 0.7 eV too high; no compound was checked; no magnet was checked in this functional."}, "notes": ["One atom of Ga took the place of one of Sn or Fe in a ferromagnetic supercell of 48 atoms that repeats every 10.5 Å, and the atoms were relaxed in the fixed cell. Each of three unlike sites was calculated.", "An element's sites are numbered in the order in which the structure lists them.", "The values leave out spin–orbit coupling.", "The remaining notes are on the crystal's structure and ground state.", "r²SCAN puts the magnetic metals Cr, Fe and Co too low in energy beside many of their compounds, so one that has been made can seem unstable, most of all where that element is among its competing phases. r²SCAN puts grey tin, the reference for Sn, about 0.1 eV per atom too far below white tin, the metal (against the real difference in Mehl et al., arXiv:2010.07168). So a metal's formation energy can be about 0.1 eV too high for each Sn atom, as our fit to measured intermetallics also finds, with a wide scatter. That changes its energy above the hull only where elemental Sn is a competing phase.", "r²SCAN can give a metal moments that are too large, or that the real one lacks, and can choose the wrong order."], "structure": {"cell": {"a": 5.31, "c": 4.515}, "sites": [["Fe", "3f", 0.5, 0, 0], ["Sn", "1a", 0, 0, 0], ["Sn", "2d", "1/3", "2/3", 0.5]], "relaxed_in": "r²SCAN", "starting_structure": "a measured one from the Crystallography Open Database"}, "values": {"replaces": "Sn", "site": ["Sn", "2d", "1/3", "2/3", 0.5], "heat_of_solution_from_its_element_eV": -0.3, "chemical_potential_of_the_replaced_atom_for_that_heat_from_its_element_eV": 0.0, "heat_of_solution_at_saturation_eV": 0.24, "change_of_volume_Å3_per_solute_atom": -7.7}, "ground_state": {"method": "r²SCAN", "program": "dft", "energy_above_hull_meV_per_atom": 69, "magnetic_order": "ferromagnetic"}, "notes_on_the_results": {"notes": ["Its heat of solution on Sn2 is −0.30 eV, counted from α-Ga (space group Cmce), so dissolving it gives off heat. By these energies the host lies above a mixture of other phases, and so can't grow in equilibrium. The conditions that those would set stand in for its growth, with a chemical potential, counted from the element at 0 K, of 0.00 eV for Sn. The heat would be −0.26 eV on Sn1 and 1.02 eV on Fe. At saturation the heat on Sn2 is 0.24 eV, with chemical potentials, counted from the elements at 0 K, of −0.54 eV for Ga and 0.00 eV for Sn, in equilibrium with elemental Fe, elemental Sn and solid Fe₅Ga (structure by analogy). That heat depends on how stable solid Fe₅Ga really is, for which only a predicted structure was used. The higher the heat at saturation, the less dissolves. The host lies 69 meV per atom above its competing phases of other formulas, and is taken as level with them for the chemical potentials, which is a convention: setting them by the host and some of those phases could move a heat by many times that much.", "With the Ga on Sn2, relaxing moves the nearest atoms: 6 Fe by 0.04 Å inwards; 3 Sn by 0.09 Å inwards. The Ga stays on the site, and as nearest neighbours has 6 Fe at 2.69 Å and 3 Sn at 2.98 Å. By the cell's stress and the host's bulk modulus, each atom of Ga would shrink the crystal by 7.7 Å³, or 42% of a mean atom's volume. For the fixed cell's strain, 0.01 eV has been taken off its energy there. The Ga has next to no moment. It changes the crystal's net moment by −0.17 μB.", "On Sn1 the Ga would change the volume by −7.5 Å³, has a moment of 0.14 μB against the host's, and has 6 Fe at 2.60 Å. On Fe it would change the volume by +9.5 Å³, has next to no moment, and has 4 Fe at 2.65 Å and 6 Sn at 2.72 to 2.83 Å.", "No site between the atoms was calculated. Each cell was relaxed again after the Ga had been pushed 0.3 Å off its place, so that no symmetry could hold it. That gained no more than 0.02 eV. A lower form may still have been missed. Zero-point motion and the entropy of vibrations are left out."]}, "run_times": {"this_property": ["Choice of a supercell: 3 s on 16 vCPUs (Intel Xeon).", "r²SCAN single point (6 atoms, 1,536 k-points, spin-polarised): 33 s on 4 vCPUs (AMD EPYC).", "r²SCAN single point, 2 runs (6 atoms, 1,536 k-points, spin-polarised): 57 to 58 s each on 4 vCPUs (AMD EPYC).", "r²SCAN single point, 3 runs (48 atoms, 192 k-points, spin-polarised): 2.0 to 5.0 min each on 16 vCPUs (AMD EPYC), summing to 12 min.", "r²SCAN relaxation in a fixed cell, 9 runs (48 atoms, 3×3×3 k-mesh, spin-polarised): from 38 s (3 steps) to 2.9 min (5 steps) on 16 vCPUs (AMD EPYC), summing to 14 min.", "Together these used 7.2 vCPU-hours.", "Its runs, timed or not, include those on the perfect crystal, but not any shared ones behind its elements' energies and its competing phases."]}}